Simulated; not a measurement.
{"formula": "ScCoGa", "space_group": "P-62m", "property": "magnetocrystalline anisotropy and orbital moments", "method": {"name": "r²SCAN with spin–orbit coupling, in the projected form, by second variation, summed by tetrahedra, without the spins' canting", "program": "dft", "known_error": "On 20 ferromagnetic metals in our tests, given their measured structures and orders, it had the measured easy direction for 16 and the anisotropy constant within a factor of two for 10, but another order can reverse its sign. r²SCAN has no unique form for spins that can tilt. On 60 random magnets with small cells, in the DFT code but with smearing, older PAW data and coarser k-meshes, the spin–orbit part in its multicollinear form, which we trust less, differed from the projected form's by a median of 21%, and had the other sign for 6."}, "notes": ["The anisotropy is for 0 K, and includes the dipolar energy. We haven't tested the orbital moments against measurements.", "The remaining notes are on the crystal's structure and ground state.", "r²SCAN puts the magnetic metals Cr, Fe and Co too low in energy beside many of their compounds, so one that has been made can seem unstable, most of all where that element is among its competing phases.", "r²SCAN can give a metal moments that are too large, or that the real one lacks, and can choose the wrong order."], "caution": "The crystal's structure or ground state is in some doubt; see the notes after the results.", "structure": {"cell": {"a": 6.93, "c": 3.336}, "sites": [["Sc", "3f", 0.4001, 0, 0], ["Co", "1a", 0, 0, 0], ["Co", "2d", "1/3", "2/3", 0.5], ["Ga", "3g", 0.7355, 0, 0.5]], "relaxed_in": "r²SCAN", "starting_structure": "a calculated one from the Alexandria database"}, "values": {"anisotropy_constant_MJ_per_m3": 0.4, "anisotropy_energy_meV_per_magnetic_atom": 0.11, "easy_axis": "c", "hard_axis": "[120]", "direction_is_clear_of_the_k_point_error": true, "orbital_moments_μB": {"spins along c": {"Sc": -0.004, "Co1": 0.049, "Co2": 0.061, "Ga": 0.0}, "spins along a": {"Sc": -0.004, "Co1": 0.049, "Co2": 0.057, "Ga": -0.002}}}, "ground_state": {"method": "r²SCAN", "program": "dft", "energy_above_hull_meV_per_atom": 77, "magnetic_order": "antiferromagnetic", "kind_of_order_is_decided_in_this_method": false}, "notes_on_the_results": {"notes": ["In the calculated order, spins are parallel out to 3.34 Å, and opposed in 2/3 of the Co2–Co2 pairs at 4.00 Å and in 2/3 of the Co1–Co2 pairs at 4.33 Å. An element's sites are numbered as they come in the structure. The real crystal's pattern can be another.", "Spin–orbit coupling is added to the collinear state by second variation. In r²SCAN the spin moments within atomic spheres are Sc ±0.13 and ±0.03; Co1 ±0.98; Co2 ±1.18 μB.", "The easiest direction is c. Spins along a cost 0.114 meV per magnetic atom more, and along [120], the hardest, 0.153. The barrier between the first two is K = 0.396 MJ/m³, to within about 0.018 from the k-points and how they are summed. The order has less symmetry than the crystal, and this is for the domain whose spins are reversed by the shortest step along [110] and kept by that along a.", "In meV per magnetic atom, the energy along a less that along c is made of +0.120 from spin–orbit coupling in second variation with smearing, −0.010 from removing the smearing and +0.004 from the dipolar fields between the atoms (without a sample's shape). Half the change in each element's spin–orbit energy is Sc −0.004, Co +0.080, Ga +0.041. That splits what two elements cause together equally between them, and would add up to the first part if second order were exact.", "Orbital moments are means over a site's atoms, projected on orthogonalised (Löwdin) atomic orbitals, in second variation, and positive where parallel to the atom's spin.", "The dipolar part is summed over the spin density of the run without spin–orbit coupling. It leaves out each atom's field on itself, taking an atom to be all the points that lie nearest to it. With touching spheres as the atoms, it would be +0.003 meV per magnetic atom, in place of +0.004.", "In its projected form, r²SCAN sees the spin density only along the direction that is being tested, so a tilt of the spins away from that direction has no exchange field. Symmetry lets the spins cant when they lie along some of these directions. The projected form leaves out the energy of that canting, which can exceed the whole anisotropy, and reverse its sign.", "The finest k-mesh has 1,296 points. The directions' energies are summed on it by tetrahedra, which have no smearing but converge more slowly with the k-mesh. The density, the spin and orbital moments and the elements' shares have a Gaussian smearing of 0.1 eV. The PAW data and the cutoff, of 561 eV, are the defaults of the DFT code.", "The remaining notes are on the crystal's structure and ground state.", "Another structure of this formula, one built by analogy with a form of YCoGa, in space group Pnma, lies 41 meV per atom below the crystal.", "In its magnetic order, a distortion strains the crystal by up to 1.1% and shifts atoms by up to 0.08 Å, which is averaged out in the structure that is given."]}, "run_times": {"this_property": ["r²SCAN single point (18 atoms, 162 k-points, spin-polarised): 76 s on 8 vCPUs (Intel Xeon).", "NumPy and SciPy, dipolar sum over the spin density: 10 s on 8 vCPUs (Intel Xeon).", "r²SCAN single point with force-theorem magnetic anisotropy, continued from the converged state (18 atoms, 162 k-points, 1,296-point k-mesh for the non-self-consistent bands, spin-polarised): 20 min on 8 vCPUs (Intel Xeon).", "Together these used 2.9 vCPU-hours."]}}